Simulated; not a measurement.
{"series": "Capture at the (-2/-3) level of defects on a site of Si in 4H-SiC", "what_changes": "the atom that is put in", "about": "These values are gathered from the members' own records, and the series may have further members that aren't given here. A pair of members is compared in the methods that have both. The methods disagree on it if two put it in opposite orders, each by more than any stated margin, and it's otherwise too close to tell if one is within that margin. Signs are counted likewise. A percentage is null where the mean size is within the margin. Agreement between methods doesn't show that they're right.", "quantities": [{"quantity": "the level above the valence band, in eV", "methods_and_checks": ["DFT, in supercells of 120 to 224 sites, with the screened hybrid HSE06, r²SCAN with 1/ε∞ of exact exchange (DD-r²SCAN), the middle-range hybrid HISS and plain r²SCAN. Each has its own band edges and its own curves, along the line between the two charges' minima. A small v is a vacancy. HSE06's levels passed their lab check, missing 55 measured ones, mostly in Si, Ge and GaN, by 0.13 eV on average (10% of the gap), while HISS's and r²SCAN's failed it. HSE06's differences within a host missed by 0.14 eV, nearly their own mean size, its only three in oxides were about 0.4 eV too shallow, and no gate oxide or silicon nitride was checked."], "members": [{"member": "v_Si", "note": "It lies on the quasi-cubic site of Si. Its own record has further notes.", "HSE06": 2.68, "DD-r²SCAN": 2.87, "HISS": 3.06, "r²SCAN": 2.34}, {"member": "Cu_Si", "note": "It lies on the hexagonal site of Si.", "HSE06": 2.76, "DD-r²SCAN": 2.93, "HISS": 3.08, "r²SCAN": 2.36}, {"member": "Ag_Si", "note": "It lies on the hexagonal site of Si. Its own record has further notes.", "HSE06": 2.52, "DD-r²SCAN": 2.7, "HISS": 2.82, "r²SCAN": 2.22}, {"member": "Au_Si", "note": "It lies on the hexagonal site of Si.", "HSE06": 2.67, "DD-r²SCAN": 2.84, "HISS": 2.99, "r²SCAN": 2.35}], "agreement": {"margin": 0.03, "all methods": {"on_each_member's_sign": {"agree": 4, "disagree": 0}, "on_each_pair's_order": {"agree": 3, "disagree": 0, "too_close_to_tell": 3}}, "DD-r²SCAN against HSE06": {"on_each_member's_sign": {"agree": 4, "disagree": 0}, "on_each_pair's_order": {"agree": 5, "disagree": 0, "too_close_to_tell": 1}, "mean_difference": 0.178, "mean_absolute_difference_as_percent_of_the_mean_size": 6.7, "mean_absolute_difference_in_changes_between_members_as_percent_of_their_mean_size": 9.6}, "HISS against HSE06": {"on_each_member's_sign": {"agree": 4, "disagree": 0}, "on_each_pair's_order": {"agree": 4, "disagree": 0, "too_close_to_tell": 2}, "mean_difference": 0.33, "mean_absolute_difference_as_percent_of_the_mean_size": 12.4, "mean_absolute_difference_in_changes_between_members_as_percent_of_their_mean_size": 32.9}, "r²SCAN against HSE06": {"on_each_member's_sign": {"agree": 4, "disagree": 0}, "on_each_pair's_order": {"agree": 3, "disagree": 0, "too_close_to_tell": 3}, "mean_difference": -0.34, "mean_absolute_difference_as_percent_of_the_mean_size": 12.8, "mean_absolute_difference_in_changes_between_members_as_percent_of_their_mean_size": 43.8}}}, {"quantity": "the mean of the two charges' relaxation energies, in eV", "methods_and_checks": ["DFT, in supercells of 120 to 224 sites, with the screened hybrid HSE06, r²SCAN with 1/ε∞ of exact exchange (DD-r²SCAN), the middle-range hybrid HISS and plain r²SCAN. Each has its own band edges and its own curves, along the line between the two charges' minima. A small v is a vacancy. These missed their lab check: 20 in HSE06, mostly in GaN, were too large by 0.17 eV on average (53% of their mean), as an offset and not a factor, though changes within a host were good to 28%."], "members": [{"member": "v_Si", "note": "It lies on the quasi-cubic site of Si. Its own record has further notes.", "HSE06": 0.33, "DD-r²SCAN": 0.37, "HISS": 0.43, "r²SCAN": 0.28}, {"member": "Cu_Si", "note": "It lies on the hexagonal site of Si.", "HSE06": 0.26, "DD-r²SCAN": 0.26, "HISS": 0.29, "r²SCAN": 0.23}, {"member": "Ag_Si", "note": "It lies on the hexagonal site of Si. Its own record has further notes.", "HSE06": 0.27, "DD-r²SCAN": 0.28, "HISS": 0.3}, {"member": "Au_Si", "note": "It lies on the hexagonal site of Si.", "HSE06": 0.26, "DD-r²SCAN": 0.26, "HISS": 0.28}]}, {"quantity": "the classical barrier to capturing an electron, in eV, where the level is in the gap and the curves give one under 2.5", "methods_and_checks": ["DFT, in supercells of 120 to 224 sites, with the screened hybrid HSE06, r²SCAN with 1/ε∞ of exact exchange (DD-r²SCAN), the middle-range hybrid HISS and plain r²SCAN. Each has its own band edges and its own curves, along the line between the two charges' minima. A small v is a vacancy. These missed their lab check: half of 16 in HSE06 were 0.12 to 2.3 eV where the measured activation energy is under 0.09, so a high one doesn't show that the real capture is slow."], "members": [{"member": "v_Si", "note": "It lies on the quasi-cubic site of Si. Its own record has further notes. HSE06's, DD-r²SCAN's and HISS's rest on an extended curve.", "HSE06": 0.01, "DD-r²SCAN": 0.06, "HISS": 0.02, "r²SCAN": 0.0}, {"member": "Cu_Si", "note": "It lies on the hexagonal site of Si.", "HSE06": 0.01, "DD-r²SCAN": 0.09, "HISS": 0.08, "r²SCAN": 0.0}, {"member": "Ag_Si", "note": "It lies on the hexagonal site of Si. Its own record has further notes.", "r²SCAN": 0.02}, {"member": "Au_Si", "note": "It lies on the hexagonal site of Si.", "HSE06": 0.05, "r²SCAN": 0.0}]}]}